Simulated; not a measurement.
{"formula": "C6H4HgN4S2", "space_group": "C2/c", "property": "electric field gradients and quadrupole couplings", "method": {"name": "r²SCAN+rVV10", "program": "dft", "known_error": "These runs use's own PAW data, which differ from the ground state's."}, "notes": ["The gradients are for atoms at rest. Vzz is the tensor's principal value of largest size. A coupling is the size of eQVzz/h, for the isotope's tabulated quadrupole moment Q (Stone, IAEA, INDC(NDS)-0833, 2021). A site's number counts its element's sites in the structure's order.", "Spin–orbit coupling is left out, which can move the gradients at and beside Hg. In our tests it moved some heavy elements' by next to nothing, and Bi's in Bi₂Se₃ by over half.", "We haven't compared a gradient at Hg with measurement, so the known error doesn't cover it.", "Our tests had no ²H, and no ¹⁴N in a molecule. Where water or a CH₃, NH₃ or NH₄ group turns, a measured coupling is an average, and can be far smaller.", "The remaining notes are on the crystal's structure and ground state.", "The gap in r²SCAN+rVV10 is typically 20 to 30% too narrow, by our tests."], "structure": {"cell": {"a": 11.881, "b": 7.935, "c": 10.91, "beta": 118.9}, "sites": [["Hg", "4e", 0, 0.1043, 0.25], ["C", "8f", 0.0575, 0.4922, 0.8694], ["C", "8f", 0.0588, 0.317, 0.8691], ["C", "8f", 0.1588, 0.0435, 0.6078], ["N", "4e", 0, 0.4215, 0.25], ["N", "4e", 0, 0.7701, 0.25], ["N", "8f", 0.1266, 0.1354, 0.5125], ["H", "8f", 0.1039, 0.4358, 0.4658], ["H", "8f", 0.1073, 0.2469, 0.9663], ["S", "8f", 0.2101, 0.0844, 0.2429]], "relaxed_in": "r²SCAN+rVV10", "starting_structure": "a measured one from the Crystallography Open Database"}, "values": {"sites": {"Hg": {"Vzz_1e21_V_per_m2": -25.3, "asymmetry": 0.4, "Vzz_axis": "along a (towards a neighbouring S)", "isotope": "201Hg", "quadrupole_coupling_size_MHz": 237, "highest_NQR_line_MHz": 122}, "C1": {"Vzz_1e21_V_per_m2": 3.51, "asymmetry": 0.67}, "C2": {"Vzz_1e21_V_per_m2": 3.35, "asymmetry": 0.6}, "C3": {"Vzz_1e21_V_per_m2": -3.55, "asymmetry": 0.05}, "N1": {"Vzz_1e21_V_per_m2": -8.3, "asymmetry": 0.52, "isotope": "14N", "quadrupole_coupling_size_MHz": 4.1, "highest_NQR_line_MHz": 3.61}, "N2": {"Vzz_1e21_V_per_m2": -9.06, "asymmetry": 0.51, "isotope": "14N", "quadrupole_coupling_size_MHz": 4.48, "highest_NQR_line_MHz": 3.93}, "N3": {"Vzz_1e21_V_per_m2": -5.34, "asymmetry": 0.23, "isotope": "14N", "quadrupole_coupling_size_MHz": 2.64, "highest_NQR_line_MHz": 2.13}, "H1": {"Vzz_1e21_V_per_m2": 2.61, "asymmetry": 0.06, "isotope": "2H", "quadrupole_coupling_size_MHz": 0.18, "highest_NQR_line_MHz": 0.138}, "H2": {"Vzz_1e21_V_per_m2": 2.65, "asymmetry": 0.08, "isotope": "2H", "quadrupole_coupling_size_MHz": 0.183, "highest_NQR_line_MHz": 0.141}, "S": {"Vzz_1e21_V_per_m2": 20.0, "asymmetry": 0.7, "isotope": "33S", "quadrupole_coupling_size_MHz": 33.6, "highest_NQR_line_MHz": 18.2}}}, "ground_state": {"method": "r²SCAN+rVV10", "program": "dft", "energy_above_hull_meV_per_atom": 305, "magnetic_order": "none"}, "run_times": {"this_property": ["r²SCAN+rVV10 single point with electric field gradients (34 atoms, 96 k-points): 34 s on 4 vCPUs (Intel Xeon)."]}}